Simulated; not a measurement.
{"what": "the Ga 2p, Si 2p and N 1s XPS lines at a defect", "defect": "a vacancy of N", "place": "0.8 Å into the Al₀.₂₅Ga₀.₇₅N from interface 2, the N face, (000-1), of Al₀.₂₅Ga₀.₇₅N under Si₃N₄", "stack": "Si₃N₄ on the polar faces of Al₀.₂₅Ga₀.₇₅N", "series": ["XPS lines: the N vacancy in a stack of Si₃N₄ on the polar faces of Al₀.₂₅Ga₀.₇₅N, by its depth at interface 2, the N face, (000-1), of Al₀.₂₅Ga₀.₇₅N under Si₃N₄"], "model": "The clean cell has 292 atoms and is 11.5 × 11.5 Å in the plane. It repeats 12 Å of Al₀.₂₅Ga₀.₇₅N and 11 Å of amorphous Si₃N₄, with no vacuum. In the plane the Al₀.₂₅Ga₀.₇₅N has r²SCAN's lattice constant of GaN (a = 3.184 Å). About a quarter of each plane's cations are Al, at random, but its band edges are an ordered alloy's. The film is one small network of about 3.0 g/cm³, which stands in for the glass. 10% of its atoms are H, which its band edges and permittivity leave out. Interface 1 has ten Ga–N and three Al–N bonds to the film. Interface 2 has seven N–Si bonds to the film, with three threefold N atoms left unbonded to it. Both faces' bonding was chosen by counting electrons, to fill every bond and to offset the crystal's polarisation. In r²SCAN the highest filled level, which lies mostly on N in the film, is 0.5 eV over the channel's valence edge. The cell has one twofold N atom, five fourfold N atoms and one fivefold Si atom. The cell has the bonds of a model of Si₃N₄ on the polar faces of GaN. That is one of 48 networks that were annealed by switching bonds under a model of springs, with 21 H atoms on chosen sorts of site. The learned potential PET-MAD relaxed the lowest, and r²SCAN chose among eight for a low energy, a clean gap, a small field in the channel and a usual density. The cell was aged until 47 anneals and pushes with PET-MAD proposed nothing that r²SCAN put 0.01 eV lower. r²SCAN then relaxed its atoms and its period. A real interface has many local structures, and this is only one.", "method": "XPS binding energies by ΔSCF in VASP 6.6.1, with plane waves to 420 eV and PAW potentials, in the screened hybrid HSE06, the meta-GGA r²SCAN and the GGA PBEsol, each self-consistent. A binding energy is the total energy with one core electron taken from one atom, less the ground state's, with the atoms held. The valence electrons relax about the hole. The hole is spherical and has no spin, and the other core electrons are frozen, so there are no multiplets, spin–orbit splittings, satellites or widths. The structures were relaxed beforehand in our DFT code's HSE06. The runs have the one k-point (¼, ¼, ¼). The electron leaves the cell, and the hole's periodic images are removed by this study's own solution of Komsa and Pasquarello's model, with the layers' calculated optical permittivities. That leaves a lone hole at its nearest interface, with the thick layer on each side going on for ever, and with any layer of under 8.5 Å between them as it is. No layer has free carriers. The defect has the lowest form that a search found near its site, from starts that were built by rule or proposed by learned potentials. It's named as it was built, and its bonds show what it became. Only a few of the added and near atoms have a hole. Most near ones were picked for a bond to an added atom or for the largest change of their potential in our DFT code, so they aren't typical. Each charge has the spin that a search for lower electronic states found in our DFT code, and keeps it with the hole. Of the charges that stayed at the defect, those given are up to three that HSE06 has lowest as the Fermi level crosses the gap of Al₀.₂₅Ga₀.₇₅N, with the one at its top, and the neutral one of a bare O vacancy. None under −4 was tried, and those over +4 only for some impurities and added protons. The defect's own images are removed by that model too, with static permittivities, and its cell is lined up with the clean stack at the far atoms. The PAW files are Al_GW, Ga_d, H, N and Si_GW. VASP's warning from BRMIX comes once, as a charged cell's run starts from neutral atoms' densities, and is harmless there. Where mixing didn't settle, a run went on by direct minimisation, and any error from FEXCP is that first try's.", "known_errors": "Against measurements, this study's HSE06 values (r²SCAN's at metals) were off on average by 0.32 eV (28.4%) in 55 shifts of atoms at interfaces or defects (with the right sign in 50 of the 51 of 0.3 eV or more), 0.33 eV (12.1%) in 16 shifts between layers (with the right sign in 16 of the 16 of 0.3 eV or more) and 0.42 eV (42% of a typical shift of 1 eV) in 38 lines counted from another element's or from a metal's Fermi level. Our marks are 25% with nine right signs in ten for each of the first two groups, and 0.5 eV for the third. By those, the first misses. Without GeO₂'s values, whose miss led us to change Ge's PAW file, the first group was 0.29 eV (26.6%) off, and the first misses. 49 more measured values have no calculated one. A measured peak's assignment to a bonding is itself often inferred, and some were measured on another shell, as Ga's and Ge's 3d. Of the shifts in the first two groups, Ga's 6 were 0.39 eV (55%) off, too small; Si's 36 were 0.20 eV (10.8%) off. As a test of the frozen core, HSE06's shifts between gas molecules were set against all-electron ΔSCF in PySCF: Ga 2p was, on average over 2 shifts, 0.08 eV (5%) too large; Si 2p was, on average over 5 shifts, 0.26 eV (12%) too large; N 1s was, on average over 5 shifts, 0.07 eV (2%) off. In r²SCAN, a cell of twice the area moved six shifts in three clean stacks by up to 0.04 eV (4% of a shift of 1 eV), and a 4 × 4 mesh of k-points by up to 0.01. A shift between two layers includes this model's interface dipole. Its error can only be judged from the band offsets, which have the functional's own error too. In our DFT code's HSE06 its barrier for holes from Al₀.₂₅Ga₀.₇₅N into amorphous Si₃N₄, at its (0001) face, is 0.83 eV (19% of the latter layer's calculated gap) under one laboratory's measurement. Over this study's defects the size checks average 0.02, 0.03 and 0.07 eV at charges 0, ±1 and ±2 (about 9, 3 and 6% of the initial-state changes), though far-reaching forms have none. At ±3 and ±4, where few have one, the correction for the defect's images averages 0.4 eV (25%). No higher charge has one, so those are the least sure. ", "notes": ["No value is given where a run didn't converge or gave no result. That is so in HSE06 for Ga18 in charge +3.", "No value is given where the hole pulls an empty level under the filled ones, and draws electrons into it, which sudden photoemission need not do. That is so in r²SCAN and PBEsol for Ga18 in charge +3.", "A hole and its periodic images can pull an empty level under the filled ones, and the lowest state then has electrons in that level, which sudden photoemission need not put there. Where that happened or was likely, or the run didn't settle, the value is instead that of the state which direct minimisation reaches from the ground state's orbitals, with no empty bands, of which VASP warns. That is so in r²SCAN and PBEsol for Si188 in charge +3."], "conventions": "A shift is positive where the binding energy is higher, and counts from a layer's mean line in the clean stack: Ga 2p and N 1s from that of the Al₀.₂₅Ga₀.₇₅N and Si 2p from that of the amorphous Si₃N₄. A mean line is that of the layer's regular inner atoms, with their mean initial state and the mean screening of up to three of them. A shift's initial-state part is that of the core's Kohn–Sham level in the ground state, and its final-state part is the rest, which comes from how the hole is screened. Each binding energy is calculated as a difference from the same line in a gas, and put on an absolute scale by the measured Si 2p at 107.3 eV in SiH₄ (as given in Ozaki, arXiv:1607.05544, 2016) and N 1s at 405.56 eV in NH₃ (as given in Huang, J. Chem. Theory Comput., 20, 7990, 2024). A shift uses no measured value. The valence edge of Al₀.₂₅Ga₀.₇₅N is its bulk's, at the layer's middle in the clean stack, in each functional's own bands, and a crystal's includes spin–orbit coupling. Its distance from this cell's last filled level is our DFT code's, with r²SCAN's for PBEsol. A measurement from the Fermi level is higher by that level's height over the edge. An IAO charge is an atom's charge in our DFT code's intrinsic atomic orbitals, in HSE06, without the hole. Atoms keep their numbers in the clean stack. A depth counts from the plane that divides two layers, which an interface's own atoms can lie on either side of. Interface 1 is the metal face, (0001), of Al₀.₂₅Ga₀.₇₅N under Si₃N₄. Interface 2 is the N face, (000-1), of Al₀.₂₅Ga₀.₇₅N under Si₃N₄. Added atoms follow the last. A change is an atom's binding energy with the defect, less its own in the clean stack. Places in Å count from the defect's centre, with z across the layers. In the model of the images the defect is three Gaussian charges of either sign, at that centre and 4 Å above and below it, which add up to its own and are fitted to the far atoms' levels. A size check is what a cell of twice the area, relaxed again, would add to a line's initial-state part, going by the potential at that atom in our DFT code's HSE06. The values don't include it.", "mean_lines_of_the_clean_stack": [{"line": "Ga 2p", "layer": "Al₀.₂₅Ga₀.₇₅N", "inner_atoms": 33, "of_which_a_hole_counts_in_the_mean": 1, "shift_eV": "the zero", "Ga 2p binding energy from the valence edge of Al₀.₂₅Ga₀.₇₅N, less that of gaseous GaCl₃ from the vacuum, eV": {"HSE06": -11.27, "r²SCAN": -10.68, "PBEsol": -10.37}, "standard_deviation_of_their_initial_state_shifts_in_PBEsol_eV": 0.07, "slope_of_the_layer's_initial_state_shifts_along_z_in_PBEsol_eV_per_nm": -0.14, "part of the line that is screening by the other layers, in the continuum model, eV": 0.01}, {"line": "N 1s", "layer": "Al₀.₂₅Ga₀.₇₅N", "inner_atoms": 45, "of_which_a_hole_counts_in_the_mean": 1, "shift_eV": "the zero", "N 1s binding energy from the valence edge of Al₀.₂₅Ga₀.₇₅N, eV": {"HSE06": 395.01, "r²SCAN": 395.48, "PBEsol": 395.91}, "standard_deviation_of_their_initial_state_shifts_in_PBEsol_eV": 0.23, "slope_of_the_layer's_initial_state_shifts_along_z_in_PBEsol_eV_per_nm": -0.14, "part of the line that is screening by the other layers, in the continuum model, eV": 0.01}, {"line": "Si 2p", "layer": "amorphous Si₃N₄", "inner_atoms": 28, "of_which_a_hole_counts_in_the_mean": 3, "shift_eV": "the zero", "Si 2p binding energy from the valence edge of Al₀.₂₅Ga₀.₇₅N, eV": {"HSE06": 99.85, "r²SCAN": 100.35, "PBEsol": 100.45}, "standard_deviation_of_their_initial_state_shifts_in_PBEsol_eV": 0.46, "slope_of_the_layer's_initial_state_shifts_along_z_in_PBEsol_eV_per_nm": 0.28, "part of the line that is screening by the other layers, in the continuum model, eV": -0.02}, {"line": "N 1s", "layer": "amorphous Si₃N₄", "inner_atoms": 38, "of_which_a_hole_counts_in_the_mean": 3, "shift_eV": {"HSE06": 0.16, "r²SCAN": 0.19, "PBEsol": 0.14}, "N 1s binding energy from the valence edge of Al₀.₂₅Ga₀.₇₅N, eV": {"HSE06": 395.16, "r²SCAN": 395.67, "PBEsol": 396.05}, "standard_deviation_of_their_initial_state_shifts_in_PBEsol_eV": 0.32, "slope_of_the_layer's_initial_state_shifts_along_z_in_PBEsol_eV_per_nm": 0.28, "part of the line that is screening by the other layers, in the continuum model, eV": -0.02}], "the_same_atoms_in_the_clean_stack": [{"atom": "Ga18", "place": "1.5 Å into the Al₀.₂₅Ga₀.₇₅N from interface 2", "bonds_angstrom": {"N5": 1.857, "N33": 1.947, "N4": 1.966, "N2": 2.014}, "iao_charge": 0.85, "Ga 2p shift, eV": {"HSE06": 0.0, "r²SCAN": 0.0, "PBEsol": 0.01}, "parts_of_PBEsol's_shift_eV": {"initial_state": -0.03, "final_state": 0.04}}, {"atom": "Si188", "place": "0.9 Å into the amorphous Si₃N₄ from interface 2", "bonds_angstrom": {"N249": 1.703, "N4": 1.727, "N259": 1.758, "N274": 1.827}, "iao_charge": 1.49, "Si 2p shift, eV": {"HSE06": 0.08, "r²SCAN": 0.08, "PBEsol": 0.07}, "parts_of_PBEsol's_shift_eV": {"initial_state": 0.13, "final_state": -0.06}}, {"atom": "N250", "place": "3.8 Å into the amorphous Si₃N₄ from interface 2", "bonds_angstrom": {"Si195": 1.648, "Si232": 1.701, "Si220": 1.702}, "bond_angles_degrees": [118, 120, 123], "iao_charge": -1.16, "N 1s shift, eV": {"HSE06": -0.19, "r²SCAN": -0.15, "PBEsol": -0.16}, "parts_of_PBEsol's_shift_eV": {"initial_state": -0.99, "final_state": 0.83}}], "with_the_defect": [{"charge": "+3", "net_spin_moment_mu_B": 0, "Fermi levels at which our DFT code's HSE06 has it lowest of the charges that stayed at the defect, in eV over the valence edge of Al₀.₂₅Ga₀.₇₅N where that layer comes nearest, in a gap of 3.72 eV": [0.0, 0.74], "place": "0.8 Å into the Al₀.₂₅Ga₀.₇₅N from interface 2", "new_bonds_angstrom": {"Si188–N250": 1.85, "Si220–N256": 2.11}, "atoms_with_a_hole": [{"atom": "Ga18", "which": "2.3 Å from the defect's centre", "place": "1.5 Å into the Al₀.₂₅Ga₀.₇₅N from interface 2", "bonds_angstrom": {"N5": 1.807, "N33": 1.882, "N2": 1.923}, "bond_angles_degrees": [114, 115, 125], "iao_charge": 0.87, "size_check_eV": -0.02}, {"atom": "Si188", "which": "2.4 Å from the defect's centre", "place": "1.6 Å into the amorphous Si₃N₄ from interface 2", "bonds_angstrom": {"N249": 1.683, "N259": 1.711, "N274": 1.749, "N250": 1.853}, "iao_charge": 1.47, "Si 2p shift, eV": {"HSE06": 1.76, "r²SCAN": 1.68, "PBEsol": 1.57}, "parts_of_PBEsol's_shift_eV": {"initial_state": 1.69, "final_state": -0.12}, "change_eV": {"HSE06": 1.68, "r²SCAN": 1.61, "PBEsol": 1.5}, "parts_of_PBEsol's_change_eV": {"initial_state": 1.57, "final_state": -0.07}, "size_check_eV": 0.04}, {"atom": "N250", "which": "4.3 Å from the defect's centre", "place": "3.4 Å into the amorphous Si₃N₄ from interface 2", "bonds_angstrom": {"Si195": 1.694, "Si232": 1.8, "Si220": 1.831, "Si188": 1.853}, "iao_charge": -1.1, "N 1s shift, eV": {"HSE06": 1.89, "r²SCAN": 1.88, "PBEsol": 1.77}, "parts_of_PBEsol's_shift_eV": {"initial_state": 1.03, "final_state": 0.74}, "change_eV": {"HSE06": 2.08, "r²SCAN": 2.03, "PBEsol": 1.93}, "parts_of_PBEsol's_change_eV": {"initial_state": 2.02, "final_state": -0.09}, "size_check_eV": 0.01}], "near_atoms_angstrom": {"Ga17": [-0.49, -2.14, 0.66], "Ga18": [-1.5, 1.63, 0.68], "Si188": [-0.24, -0.03, -2.43], "Ga20": [2.27, 0.59, 0.68], "N249": [0.44, -1.56, -2.2], "N259": [0.95, 1.19, -2.32], "N274": [-1.98, -0.2, -2.3], "N32": [-0.31, -1.74, 2.5], "N33": [-1.24, 1.35, 2.53], "Ga49": [0.09, 0.05, 3.14], "N1": [-2.18, -2.29, 0.05], "N35": [1.87, 0.62, 2.51], "N2": [-3.1, 0.82, -0.03], "N5": [-0.71, 3.12, 0.05], "N8": [2.29, 2.34, -0.07], "N12": [0.96, -3.14, -0.06], "N7": [3.22, -0.75, -0.09], "N250": [0.04, -0.14, -4.26]}, "PBEsol's initial-state changes of the near atoms' lines, with no hole, eV": {"Ga17 2p": 1.87, "Ga18 2p": 1.91, "Si188 2p": 1.57, "Ga20 2p": 1.8, "N249 1s": 1.22, "N259 1s": 1.3, "N274 1s": 1.16, "N32 1s": 1.42, "N33 1s": 1.47, "Ga49 2p": 1.21, "N1 1s": 1.56, "N35 1s": 1.42, "N2 1s": 1.34, "N5 1s": 1.53, "N8 1s": 1.24, "N12 1s": 1.23, "N7 1s": 1.4}}, {"charge": "+1", "net_spin_moment_mu_B": 0, "Fermi levels at which our DFT code's HSE06 has it lowest of the charges that stayed at the defect, in eV over the valence edge of Al₀.₂₅Ga₀.₇₅N where that layer comes nearest, in a gap of 3.72 eV": [0.75, 2.85], "place": "0.8 Å into the Al₀.₂₅Ga₀.₇₅N from interface 2", "atoms_with_a_hole": [{"atom": "Ga18", "which": "1.9 Å from the defect's centre", "place": "1.4 Å into the Al₀.₂₅Ga₀.₇₅N from interface 2", "bonds_angstrom": {"N5": 1.851, "N33": 1.951, "N2": 1.993}, "bond_angles_degrees": [105, 107, 118], "iao_charge": 0.67, "Ga 2p shift, eV": {"HSE06": 0.58, "r²SCAN": 0.49, "PBEsol": 0.47}, "parts_of_PBEsol's_shift_eV": {"initial_state": 0.82, "final_state": -0.35}, "change_eV": {"HSE06": 0.57, "r²SCAN": 0.49, "PBEsol": 0.46}, "parts_of_PBEsol's_change_eV": {"initial_state": 0.85, "final_state": -0.39}, "size_check_eV": 0.0}, {"atom": "Si188", "which": "1.7 Å from the defect's centre", "place": "0.8 Å into the amorphous Si₃N₄ from interface 2", "bonds_angstrom": {"N249": 1.716, "N259": 1.772, "N274": 1.816}, "bond_angles_degrees": [102, 102, 124], "iao_charge": 1.13, "Si 2p shift, eV": {"HSE06": 0.22, "r²SCAN": 0.14, "PBEsol": 0.2}, "parts_of_PBEsol's_shift_eV": {"initial_state": 0.87, "final_state": -0.67}, "change_eV": {"HSE06": 0.13, "r²SCAN": 0.07, "PBEsol": 0.13}, "parts_of_PBEsol's_change_eV": {"initial_state": 0.74, "final_state": -0.61}, "size_check_eV": 0.01}, {"atom": "N250", "which": "4.6 Å from the defect's centre", "place": "3.7 Å into the amorphous Si₃N₄ from interface 2", "bonds_angstrom": {"Si195": 1.642, "Si220": 1.699, "Si232": 1.703}, "bond_angles_degrees": [116, 120, 124], "iao_charge": -1.17, "N 1s shift, eV": {"HSE06": 0.01, "r²SCAN": 0.05, "PBEsol": 0.04}, "parts_of_PBEsol's_shift_eV": {"initial_state": -0.77, "final_state": 0.81}, "change_eV": {"HSE06": 0.2, "r²SCAN": 0.2, "PBEsol": 0.2}, "parts_of_PBEsol's_change_eV": {"initial_state": 0.22, "final_state": -0.02}, "size_check_eV": 0.01}], "near_atoms_angstrom": {"Si188": [-0.2, -0.09, -1.65], "Ga18": [-1.25, 1.37, 0.55], "Ga17": [-0.47, -1.88, 0.58], "Ga20": [2.1, 0.55, 0.63], "N259": [0.96, 1.11, -2.25], "N249": [0.48, -1.56, -2.22], "N274": [-1.92, -0.22, -2.23], "N32": [-0.31, -1.74, 2.5], "N33": [-1.23, 1.32, 2.5], "Ga49": [0.09, 0.04, 3.14], "N5": [-0.7, 3.08, 0.09], "N1": [-2.18, -2.3, 0.09], "N2": [-3.08, 0.81, -0.01], "N35": [1.86, 0.61, 2.52], "N12": [0.93, -3.11, -0.05], "N8": [2.29, 2.33, -0.06], "N7": [3.2, -0.75, -0.06], "N250": [0.23, -0.19, -4.57]}, "PBEsol's initial-state changes of the near atoms' lines, with no hole, eV": {"Si188 2p": 0.74, "Ga18 2p": 0.85, "Ga17 2p": 0.92, "Ga20 2p": 1.03, "N259 1s": 0.53, "N249 1s": 0.51, "N274 1s": 0.35, "N32 1s": 0.61, "N33 1s": 0.58, "Ga49 2p": 0.45, "N5 1s": 0.57, "N1 1s": 0.62, "N2 1s": 0.43, "N35 1s": 0.7, "N12 1s": 0.47, "N8 1s": 0.55, "N7 1s": 0.68}}, {"charge": "−1", "net_spin_moment_mu_B": 0, "Fermi levels at which our DFT code's HSE06 has it lowest of the charges that stayed at the defect, in eV over the valence edge of Al₀.₂₅Ga₀.₇₅N where that layer comes nearest, in a gap of 3.72 eV": [3.0, 3.72], "place": "0.8 Å into the Al₀.₂₅Ga₀.₇₅N from interface 2", "new_bonds_angstrom": {"Ga17–Ga20": 2.74, "Ga18–Si188": 2.47}, "atoms_with_a_hole": [{"atom": "Ga18", "which": "1.8 Å from the defect's centre", "place": "1.1 Å into the Al₀.₂₅Ga₀.₇₅N from interface 2", "bonds_angstrom": {"N5": 1.869, "N2": 2.051, "N33": 2.098, "Si188": 2.469}, "iao_charge": 0.56, "Ga 2p shift, eV": {"HSE06": -0.86, "r²SCAN": -0.87, "PBEsol": -0.81}, "parts_of_PBEsol's_shift_eV": {"initial_state": -0.47, "final_state": -0.34}, "change_eV": {"HSE06": -0.86, "r²SCAN": -0.87, "PBEsol": -0.83}, "parts_of_PBEsol's_change_eV": {"initial_state": -0.44, "final_state": -0.39}, "size_check_eV": 0.0}, {"atom": "Si188", "which": "1.6 Å from the defect's centre", "place": "0.8 Å into the amorphous Si₃N₄ from interface 2", "bonds_angstrom": {"N249": 1.787, "N259": 1.818, "N274": 1.857, "Ga18": 2.469}, "iao_charge": 1.05, "Si 2p shift, eV": {"HSE06": -1.0, "r²SCAN": -1.04, "PBEsol": -0.93}, "parts_of_PBEsol's_shift_eV": {"initial_state": -0.33, "final_state": -0.6}, "change_eV": {"HSE06": -1.08, "r²SCAN": -1.12, "PBEsol": -1.0}, "parts_of_PBEsol's_change_eV": {"initial_state": -0.45, "final_state": -0.55}, "size_check_eV": 0.01}, {"atom": "N250", "which": "4.6 Å from the defect's centre", "place": "3.7 Å into the amorphous Si₃N₄ from interface 2", "bonds_angstrom": {"Si195": 1.648, "Si232": 1.697, "Si220": 1.71}, "bond_angles_degrees": [116, 120, 124], "iao_charge": -1.16, "N 1s shift, eV": {"HSE06": -0.56, "r²SCAN": -0.5, "PBEsol": -0.5}, "parts_of_PBEsol's_shift_eV": {"initial_state": -1.32, "final_state": 0.82}, "change_eV": {"HSE06": -0.37, "r²SCAN": -0.36, "PBEsol": -0.35}, "parts_of_PBEsol's_change_eV": {"initial_state": -0.33, "final_state": -0.02}, "size_check_eV": 0.0}], "near_atoms_angstrom": {"Si188": [-0.36, 0.03, -1.59], "Ga17": [-0.15, -1.68, 0.67], "Ga18": [-1.2, 1.35, 0.31], "Ga20": [1.84, 0.2, 0.59], "N249": [0.35, -1.51, -2.16], "N259": [0.93, 1.12, -2.27], "N1": [-1.95, -2.2, 0.21], "N33": [-1.17, 1.29, 2.41], "N274": [-2.06, -0.25, -2.28], "Ga49": [0.15, 0.04, 3.13], "N8": [2.26, 2.2, 0.0], "N32": [-0.25, -1.78, 2.64], "N5": [-0.69, 3.14, 0.15], "N2": [-3.15, 0.83, -0.04], "N35": [1.93, 0.57, 2.58], "N12": [1.02, -3.17, -0.04], "N7": [3.31, -0.81, -0.06], "N250": [0.2, -0.18, -4.58]}, "PBEsol's initial-state changes of the near atoms' lines, with no hole, eV": {"Si188 2p": -0.45, "Ga17 2p": -0.43, "Ga18 2p": -0.44, "Ga20 2p": -0.58, "N249 1s": -0.13, "N259 1s": -0.41, "N1 1s": -0.24, "N33 1s": -0.27, "N274 1s": -0.66, "Ga49 2p": -0.46, "N8 1s": -0.5, "N32 1s": -0.57, "N5 1s": -0.44, "N2 1s": -0.63, "N35 1s": -0.6, "N12 1s": -0.62, "N7 1s": -0.52}}], "agreement_of_the_functionals_on_the_changes": {"margin": 0.1, "all methods": {"on_each_atom's_sign": {"agree": 7, "disagree": 0, "too_close_to_tell": 1}, "on_each_pair's_order": {"agree": 27, "disagree": 0, "too_close_to_tell": 1}}, "r²SCAN against HSE06": {"on_each_atom's_sign": {"agree": 7, "disagree": 0, "too_close_to_tell": 1}, "on_each_pair's_order": {"agree": 27, "disagree": 0, "too_close_to_tell": 1}, "mean_difference": -0.0375, "mean_absolute_difference_as_percent_of_the_mean_size": 4.6, "mean_absolute_difference_in_changes_between_atoms_as_percent_of_their_mean_size": 3.0}, "PBEsol against HSE06": {"on_each_atom's_sign": {"agree": 8, "disagree": 0}, "on_each_pair's_order": {"agree": 27, "disagree": 0, "too_close_to_tell": 1}, "mean_difference": -0.0387, "mean_absolute_difference_as_percent_of_the_mean_size": 8.2, "mean_absolute_difference_in_changes_between_atoms_as_percent_of_their_mean_size": 8.2}}, "median minutes for one hole on 32 CPUs, with each functional starting from the last one's orbitals": {"PBEsol": 4.5, "r²SCAN": 5.2, "HSE06": 42.9}, "run_times": ["single points of the ground state in VASP, in PBEsol, then r²SCAN, then HSE06, 4 runs (291 to 292 atoms): 3,664 to 4,793 s each on 32 vCPUs (AMD EPYC).", "single points with a core hole in VASP, in PBEsol, then r²SCAN, then HSE06, 20 runs (291 to 292 atoms): 2,336 to 7,887 s each on 32 vCPUs (AMD EPYC, Intel Xeon).", "single points with a core hole in VASP, in PBEsol, then r²SCAN (291 atoms): 1,896 s on 32 vCPUs (AMD EPYC).", "single points with a core hole and no empty bands in VASP, from PBEsol's ground state, in PBEsol, then r²SCAN (291 atoms): 569 s on 32 vCPUs (AMD EPYC)."]}